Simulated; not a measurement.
{"formula": "C12H13NO3S", "space_group": "P2_1", "property": "electric field gradients and quadrupole couplings", "method": {"name": "r²SCAN+rVV10", "program": "dft", "known_error": "In our tests on 74 crystals, 83 quadrupole couplings of various elements lay typically 10% from the measured ones, and within 25% four times in five, though small ones can be far off."}, "notes": ["The gradients are for atoms at rest. Vzz is the tensor's principal value of largest size. A coupling is the size of eQVzz/h, for the isotope's tabulated quadrupole moment Q (Stone, IAEA, INDC(NDS)-0833, 2021). A site's number counts its element's sites in the structure's order.", "Our tests had no ²H, and no ¹⁴N in a molecule. Where water or a CH₃, NH₃ or NH₄ group turns, a measured coupling is an average, and can be far smaller.", "The remaining notes are on the crystal's structure and ground state.", "In a crystal of molecules, the gap in r²SCAN+rVV10 was typically 35 to 45% narrower than by G₀W₀ in our tests."], "caution": "Some of these results are doubtful; see the notes after them.", "values": {"sites": {"C1": {"Vzz_1e21_V_per_m2": 0.83, "asymmetry": 0.34}, "C2": {"Vzz_1e21_V_per_m2": 4.47, "asymmetry": 0.33}, "C3": {"Vzz_1e21_V_per_m2": 2.83, "asymmetry": 0.2}, "C4": {"Vzz_1e21_V_per_m2": 2.45, "asymmetry": 0.69}, "C5": {"Vzz_1e21_V_per_m2": 2.64, "asymmetry": 0.18}, "C6": {"Vzz_1e21_V_per_m2": -2.54, "asymmetry": 0.33}, "C7": {"Vzz_1e21_V_per_m2": 3.77, "asymmetry": 0.55}, "C8": {"Vzz_1e21_V_per_m2": -2.66, "asymmetry": 0.75}, "C9": {"Vzz_1e21_V_per_m2": 3.27, "asymmetry": 0.23}, "C10": {"Vzz_1e21_V_per_m2": 3.12, "asymmetry": 0.17}, "C11": {"Vzz_1e21_V_per_m2": 2.81, "asymmetry": 0.02}, "C12": {"Vzz_1e21_V_per_m2": 0.79, "asymmetry": 0.05}, "H1": {"Vzz_1e21_V_per_m2": 2.78, "asymmetry": 0.03, "isotope": "2H", "quadrupole_coupling_size_MHz": 0.192, "highest_NQR_line_MHz": 0.146}, "H2": {"Vzz_1e21_V_per_m2": 2.59, "asymmetry": 0.06, "isotope": "2H", "quadrupole_coupling_size_MHz": 0.179, "highest_NQR_line_MHz": 0.137}, "H3": {"Vzz_1e21_V_per_m2": 2.82, "asymmetry": 0.03, "isotope": "2H", "quadrupole_coupling_size_MHz": 0.195, "highest_NQR_line_MHz": 0.148}, "H4": {"Vzz_1e21_V_per_m2": 2.86, "asymmetry": 0.07, "isotope": "2H", "quadrupole_coupling_size_MHz": 0.198, "highest_NQR_line_MHz": 0.152}, "H5": {"Vzz_1e21_V_per_m2": 2.8, "asymmetry": 0.04, "isotope": "2H", "quadrupole_coupling_size_MHz": 0.193, "highest_NQR_line_MHz": 0.147}, "H6": {"Vzz_1e21_V_per_m2": 2.89, "asymmetry": 0.07, "isotope": "2H", "quadrupole_coupling_size_MHz": 0.2, "highest_NQR_line_MHz": 0.153}, "H7": {"Vzz_1e21_V_per_m2": 2.64, "asymmetry": 0.04, "isotope": "2H", "quadrupole_coupling_size_MHz": 0.182, "highest_NQR_line_MHz": 0.138}, "H8": {"Vzz_1e21_V_per_m2": 2.83, "asymmetry": 0.04, "isotope": "2H", "quadrupole_coupling_size_MHz": 0.195, "highest_NQR_line_MHz": 0.148}, "H9": {"Vzz_1e21_V_per_m2": 2.82, "asymmetry": 0.06, "isotope": "2H", "quadrupole_coupling_size_MHz": 0.195, "highest_NQR_line_MHz": 0.149}, "H10": {"Vzz_1e21_V_per_m2": 2.76, "asymmetry": 0.03, "isotope": "2H", "quadrupole_coupling_size_MHz": 0.191, "highest_NQR_line_MHz": 0.145}, "H11": {"Vzz_1e21_V_per_m2": 2.91, "asymmetry": 0.19, "isotope": "2H", "quadrupole_coupling_size_MHz": 0.201, "highest_NQR_line_MHz": 0.161}, "H12": {"Vzz_1e21_V_per_m2": 2.81, "asymmetry": 0.06, "isotope": "2H", "quadrupole_coupling_size_MHz": 0.195, "highest_NQR_line_MHz": 0.149}, "H13": {"Vzz_1e21_V_per_m2": 2.76, "asymmetry": 0.04, "isotope": "2H", "quadrupole_coupling_size_MHz": 0.191, "highest_NQR_line_MHz": 0.145}, "O1": {"Vzz_1e21_V_per_m2": 15.3, "asymmetry": 0.83, "isotope": "17O", "quadrupole_coupling_size_MHz": 9.46, "highest_NQR_line_MHz": 2.57}, "O2": {"Vzz_1e21_V_per_m2": -15.1, "asymmetry": 0.2, "isotope": "17O", "quadrupole_coupling_size_MHz": 9.32, "highest_NQR_line_MHz": 2.77}, "O3": {"Vzz_1e21_V_per_m2": -12.2, "asymmetry": 0.67, "isotope": "17O", "quadrupole_coupling_size_MHz": 7.53, "highest_NQR_line_MHz": 2.1}, "N": {"Vzz_1e21_V_per_m2": -8.64, "asymmetry": 0.39, "Vzz_axis": "at 80° to the line to its nearest atom, an H", "isotope": "14N", "quadrupole_coupling_size_MHz": 4.27, "highest_NQR_line_MHz": 3.62}, "S": {"Vzz_1e21_V_per_m2": 17.8, "asymmetry": 0.99, "isotope": "33S", "quadrupole_coupling_size_MHz": 29.9, "highest_NQR_line_MHz": 17.3}}}, "structure": {"cell": {"a": 9.106, "b": 5.436, "c": 11.905, "beta": 94.86}, "sites": [["C", "2a", 0.0471, 0.0311, 0.1793], ["C", "2a", 0.0775, 0.5, 0.9105], ["C", "2a", 0.1744, 0.3677, 0.4943], ["C", "2a", 0.2071, 0.3288, 0.8883], ["C", "2a", 0.2329, 0.4274, 0.3939], ["C", "2a", 0.2218, 0.1548, 0.5515], ["C", "2a", 0.2427, 0.333, 0.7649], ["C", "2a", 0.2941, 0.6885, 0.9702], ["C", "2a", 0.3374, 0.2777, 0.3483], ["C", "2a", 0.3237, -0.0004, 0.5065], ["C", "2a", 0.38, 0.0607, 0.4053], ["C", "2a", 0.4033, 0.3502, 0.242], ["H", "2a", -0.0092, 0.5972, 0.7416], ["H", "2a", 0.0353, 0.4412, 0.9895], ["H", "2a", 0.1039, 0.8558, 0.1946], ["H", "2a", 0.0945, 0.4879, 0.529], ["H", "2a", 0.1273, 0.1615, 0.151], ["H", "2a", 0.1974, 0.5956, 0.3508], ["H", "2a", 0.1868, 0.1413, 0.9151], ["H", "2a", 0.3468, 0.5094, 0.2028], ["H", "2a", 0.359, 0.8328, 0.5507], ["H", "2a", 0.3994, 0.1994, 0.1811], ["H", "2a", 0.4292, 0.3849, 0.9684], ["H", "2a", 0.461, 0.9412, 0.3714], ["H", "2a", 0.5199, 0.3975, 0.2592], ["O", "2a", 0.151, 0.7344, 0.9336], ["O", "2a", 0.3166, 0.4928, 0.7277], ["O", "2a", 0.3743, 0.8529, 0.0089], ["N", "2a", 0.3227, 0.4473, 0.9589], ["S", "2a", 0.1608, 0.0846, 0.6849]], "relaxed_in": "r²SCAN+rVV10", "starting_structure": "a measured one from the Crystallography Open Database"}, "ground_state": {"method": "r²SCAN+rVV10", "program": "dft", "energy_above_hull_meV_per_atom": 178, "magnetic_order": "none"}, "notes_on_the_results": {"notes": ["By Löwdin's projections, N's p orbital along the axis of Vzz holds 1.64 electrons, and the two across it 1.23 each on average. These counts move charge from anions to cations, so they compare only between sites with like neighbours, and to about 0.03 electron. In our tests such counts followed large changes of a gradient, but not always those of about 10%.", "Where the asymmetry is near 1, Vzz's sign and axis say little.", "The remaining notes are on the crystal's structure and ground state.", "Its volume ends 5% smaller than in the measured structure from which it began. The calculation leaves out thermal and zero-point expansion."]}, "run_times": {"this_property": ["r²SCAN+rVV10 single point with electric field gradients (60 atoms, 72 k-points): 25 s on 16 vCPUs (AMD EPYC).", "r²SCAN+rVV10 single point (60 atoms, 72 k-points): 60 s on 16 vCPUs (Intel Xeon).", "Together these used 23 vCPU-minutes."]}}